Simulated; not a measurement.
{"material": "amorphous Nb₀.₉Si₀.₁O₂.₄₅ on monolayer MoS₂", "family": "amorphous insulators on monolayer channels", "design": {"channel": "MoS2", "host": "Nb", "guest": "Si", "share": 0.1, "nitrogen": 0}, "what": "one periodic stack of amorphous Nb₀.₉Si₀.₁O₂.₄₅ and monolayer MoS₂, with two interfaces", "formula": "Mo12Nb28H8O80S24Si3", "method": "A stack is periodic, with one perfect trigonal prismatic sheet of 12 formula units between the two faces of a film of the insulator. The film was melted and quenched alone by the learned potential PET-MAD, with every mass set to 25 u, and four hydrogens on each face, which extra anions balance (two H₂O in an oxide). Restraints kept it within 21 Å, the anions apart, and each hydrogen on an anion near its face. That potential, with D3's dispersion, laid the sheet on the film and set the stack's height. Then r²SCAN+rVV10 relaxed its atoms for up to about eight steps at Γ, and r²SCAN at one other k-point lined up the sheet and the film's middle by the potentials at their atoms. The insulator's edges are medians over 6 cells of the glass alone, which PET-MAD quenched and r²SCAN relaxed. They are from PBE0 with 1/ε∞ of exact exchange, in one snapshot of PET-MAD's zero-point and 300 K vibrations. The sheet is cut from the 2H crystal, as r²SCAN+rVV10 relaxes that. Its edges are the free sheet's in HSE06, each moved as spin–orbit coupling moves r²SCAN's. The code is our DFT code, but for the crystal, the spin–orbit shifts and the glass's ε∞, which are VASP's.", "check_against_measurements": {"summary": "This method failed its check, against 20 barriers for holes by photoemission on MoS₂ and WS₂ of one or more layers. A change of insulator was 1.31 eV off (root mean square), where 0.5 was allowed and predicting no change gives 1.28. The values were 1.0 eV off, and the worst, one each of TiO₂ and ZnO, 2.5 eV. Three changes of channel on silica were 0.95 eV off, against 0.57. Six conduction edges by internal photoemission were from 0.4 eV too low to 1.4 eV too high. These figures are from before hydrogen was tethered to the anions in the melt. The channel's gap, which the barrier for electrons subtracts, is unchecked, as are the density, the permittivity and the bonds.", "properties": {}}, "caveats": ["The barriers rest on the dipoles of the film's faces, which the potential and the assumed amount of hydrogen set, and the standard errors leave that out. The potential feels no long-range field, and nothing keeps a film unpolarised. So a stack's barriers are for the film's middle, between faces whose own can differ by 2 eV. An insulator that is grown on a sheet may meet it quite differently, and its screening of the sheet's gap isn't included.", "A stack has a gap if r²SCAN gives it over 0.3 eV at its one k-point. The others are averaged in, and the mean is unsound if they are the majority.", "By our own rule, a cell is partly crystallised if its cations' strongest Bragg peak is over half a perfect crystal's. Glassy ones have 0.15 to 0.4 of it, and some lie between.", "The hybrid's gaps of these glasses can miss those of real films by about 2 eV either way. Silica's is 9.9 eV against a measured 8.9 (Afanas'ev and Stesmans, 2000).", "The quick quench leaves defects in some films, such as molecules of water, or silicon with under four anions."], "this_stack": {"electron_barrier_ev": 0.812, "hole_barrier_ev": 2.319, "r2scan_gap_at_one_k_point_ev": 2.067}, "mean_of_all_stacks": {"electron_barrier_ev": 0.365, "hole_barrier_ev": 2.767, "percent_with_a_gap": 100.0}, "partly_crystallised": false, "strongest_bragg_peak_of_the_cations": 0.307, "closest_pair_across_without_hydrogen": {"atoms": "S–O", "angstrom": 3.04}, "hydrogens_on_no_anion": 0, "oxygens_with_two_or_more_hydrogens": 2, "silicons_with_under_four_anions": 0, "quench_ps": 14.4, "structure_from_learned_potential": {"lattice_angstrom": [[11.0, 0.0, 0.0], [-5.5, 9.526, 0.0], [0.0, 0.0, 26.473]], "sites_fractional": [["Mo", 0.1456, 0.649, 0.0653], ["S", 0.8129, 0.3162, 0.007], ["S", 0.8133, 0.3164, 0.1245], ["Mo", 0.3126, 0.9829, 0.0658], ["S", 0.9792, 0.65, 0.007], ["S", 0.9799, 0.649, 0.1248], ["Mo", 0.1454, 0.1496, 0.0664], ["S", 0.8133, 0.8181, 0.0082], ["S", 0.8122, 0.8171, 0.1248], ["Mo", 0.3128, 0.4834, 0.0655], ["S", 0.9796, 0.1497, 0.0074], ["S", 0.9793, 0.1508, 0.125], ["Mo", 0.4803, 0.817, 0.0653], ["S", 0.1463, 0.4828, 0.0067], ["S", 0.1463, 0.4833, 0.1241], ["Mo", 0.4792, 0.3163, 0.0659], ["S", 0.1434, 0.9813, 0.0087], ["S", 0.145, 0.9817, 0.1247], ["Mo", 0.6457, 0.6499, 0.066], ["S", 0.3123, 0.3156, 0.0071], ["S", 0.3131, 0.3179, 0.1247], ["Mo", 0.8124, 0.9844, 0.0662], ["S", 0.4798, 0.65, 0.0069], ["S", 0.479, 0.6502, 0.1243], ["Mo", 0.646, 0.1495, 0.0658], ["S", 0.3129, 0.8169, 0.0067], ["S", 0.3125, 0.8152, 0.1234], ["Mo", 0.8134, 0.483, 0.0659], ["S", 0.4795, 0.1499, 0.0072], ["S", 0.4796, 0.1505, 0.1246], ["Mo", 0.9785, 0.8148, 0.0665], ["S", 0.6461, 0.483, 0.0072], ["S", 0.6464, 0.4835, 0.1247], ["Mo", 0.9798, 0.3166, 0.0657], ["S", 0.6467, 0.9841, 0.007], ["S", 0.6456, 0.9837, 0.1245], ["Nb", 0.0433, 0.048, 0.465], ["O", 0.0623, 0.4291, 0.519], ["O", 0.788, 0.4495, 0.4737], ["O", 0.6564, 0.5605, 0.3062], ["O", 0.5689, 0.2136, 0.435], ["O", 0.6233, 0.7054, 0.6677], ["O", 0.5739, 0.977, 0.7586], ["O", 0.6452, 0.3773, 0.6077], ["Nb", 0.6663, 0.3651, 0.5392], ["O", 0.2154, 0.0098, 0.6239], ["Nb", 0.2461, 0.7201, 0.428], ["O", 0.4122, 0.748, 0.7026], ["O", 0.2529, 0.5119, 0.7386], ["O", 0.6664, 0.7708, 0.3679], ["O", 0.5461, 0.8588, 0.6155], ["O", 0.0915, 0.7533, 0.5822], ["O", 0.0195, 0.0101, 0.8038], ["O", 0.2555, 0.0681, 0.9072], ["O", 0.9671, 0.8772, 0.5083], ["Nb", 0.0275, 0.8195, 0.7895], ["Nb", 0.3257, 0.0774, 0.2673], ["O", 0.8018, 0.3523, 0.6743], ["Nb", 0.4904, 0.0409, 0.4823], ["O", 0.7719, 0.2594, 0.5446], ["O", 0.741, 0.6921, 0.8976], ["Nb", 0.3095, 0.0053, 0.8488], ["O", 0.5835, 0.2736, 0.7431], ["O", 0.1472, 0.7699, 0.3787], ["O", 0.7883, 0.4301, 0.2492], ["O", 0.2714, 0.4097, 0.4668], ["O", 0.9169, 0.8602, 0.6272], ["Nb", 0.7647, 0.6737, 0.3611], ["O", 0.2414, 0.9927, 0.7817], ["O", 0.0681, 0.5002, 0.6876], ["O", 0.409, 0.7706, 0.3979], ["Nb", 0.5643, 0.9297, 0.6806], ["O", 0.2211, 0.1563, 0.4905], ["O", 0.4802, 0.9864, 0.3255], ["Nb", 0.8918, 0.6859, 0.4937], ["O", 0.8256, 0.7312, 0.7965], ["O", 0.5402, 0.7016, 0.7773], ["O", 0.5303, 0.4057, 0.5044], ["O", 0.3168, 0.9234, 0.4578], ["Nb", 0.0719, 0.8253, 0.6438], ["O", 0.5469, 0.0853, 0.6598], ["O", 0.0792, 0.9534, 0.4127], ["O", 0.6119, 0.0105, 0.4345], ["O", 0.0421, 0.3022, 0.6254], ["O", 0.5347, 0.4934, 0.8365], ["Nb", 0.4757, 0.5931, 0.7071], ["Nb", 0.6633, 0.6882, 0.8337], ["Si", 0.9371, 0.4924, 0.6537], ["O", 0.508, 0.1757, 0.5324], ["Nb", 0.3496, 0.3589, 0.5194], ["O", 0.5088, 0.9212, 0.5272], ["Nb", 0.1473, 0.3587, 0.686], ["O", 0.827, 0.9552, 0.4477], ["O", 0.9982, 0.1895, 0.5078], ["O", 0.0518, 0.2301, 0.7406], ["O", 0.7262, 0.4188, 0.8201], ["O", 0.4, 0.5339, 0.5519], ["O", 0.4346, 0.9382, 0.8591], ["O", 0.9432, 0.7951, 0.3361], ["O", 0.5437, 0.4844, 0.7356], ["O", 0.3367, 0.4557, 0.6617], ["O", 0.2075, 0.7937, 0.6835], ["O", 0.1653, 0.1805, 0.6735], ["O", 0.2895, 0.6736, 0.5893], ["O", 0.29, 0.682, 0.4977], ["O", 0.4521, 0.1961, 0.8383], ["O", 0.7874, 0.5858, 0.5473], ["O", 0.7919, 0.6756, 0.4329], ["O", 0.8796, 0.2843, 0.4275], ["O", 0.9715, 0.4769, 0.5949], ["O", 0.9306, 0.6324, 0.6639], ["O", 0.7482, 0.9773, 0.6816], ["O", 0.0574, 0.6742, 0.4865], ["Nb", 0.9318, 0.2548, 0.5636], ["Nb", 0.7477, 0.3355, 0.4151], ["O", 0.3663, 0.9478, 0.2337], ["Nb", 0.4979, 0.8479, 0.809], ["O", 0.5497, 0.7323, 0.4794], ["O", 0.2307, 0.1147, 0.2251], ["O", 0.069, 0.197, 0.4155], ["Nb", 0.7618, 0.8804, 0.6168], ["O", 0.1082, 0.8357, 0.8527], ["O", 0.1374, 0.5212, 0.4142], ["O", 0.0544, 0.6735, 0.765], ["Nb", 0.2098, 0.6666, 0.7311], ["Nb", 0.4691, 0.7314, 0.5489], ["O", 0.0521, 0.9152, 0.719], ["O", 0.6608, 0.7633, 0.5641], ["O", 0.3072, 0.2586, 0.7714], ["Nb", 0.6752, 0.3933, 0.2985], ["Si", 0.0994, 0.8809, 0.3633], ["O", 0.6214, 0.8306, 0.857], ["Nb", 0.6434, 0.859, 0.4296], ["Nb", 0.135, 0.6211, 0.549], ["Nb", 0.5997, 0.2692, 0.6723], ["O", 0.6925, 0.2462, 0.3408], ["Nb", 0.4966, 0.3422, 0.79], ["Nb", 0.0773, 0.3485, 0.4489], ["O", 0.491, 0.2545, 0.2777], ["O", 0.2056, 0.9969, 0.3241], ["O", 0.7764, 0.4878, 0.368], ["Nb", 0.1259, 0.1051, 0.7502], ["Si", 0.2712, 0.1741, 0.6318], ["O", 0.3059, 0.732, 0.7952], ["O", 0.4199, 0.2451, 0.6608], ["O", 0.2793, 0.2584, 0.5818], ["O", 0.8378, 0.0597, 0.5855], ["H", 0.6237, 0.1454, 0.3365], ["H", 0.3414, 0.9103, 0.1998], ["H", 0.4514, 0.9191, 0.3535], ["H", 0.4776, 0.9334, 0.2961], ["H", 0.7617, 0.3629, 0.805], ["H", 0.7346, 0.4145, 0.8563], ["H", 0.7567, 0.7406, 0.9295], ["H", 0.1601, 0.0098, 0.9185]]}, "structure_after_r2scan": {"lattice_angstrom": [[11.0, 0.0, 0.0], [-5.5, 9.526, 0.0], [0.0, 0.0, 26.473]], "sites_fractional": [["Mo", 0.0924, 0.6215, 0.0698], ["S", 0.7601, 0.2889, 0.0111], ["S", 0.7599, 0.2886, 0.1293], ["Mo", 0.2603, 0.9562, 0.0698], ["S", 0.9258, 0.6212, 0.0109], ["S", 0.9264, 0.6216, 0.1292], ["Mo", 0.0931, 0.1221, 0.0703], ["S", 0.7593, 0.7887, 0.0118], ["S", 0.7597, 0.7884, 0.1291], ["Mo", 0.2596, 0.4553, 0.0698], ["S", 0.9266, 0.1222, 0.0112], ["S", 0.9266, 0.1223, 0.1293], ["Mo", 0.4272, 0.7888, 0.0698], ["S", 0.0927, 0.4551, 0.0109], ["S", 0.0932, 0.4555, 0.129], ["Mo", 0.4265, 0.2888, 0.0702], ["S", 0.092, 0.9548, 0.0115], ["S", 0.0926, 0.9545, 0.1289], ["Mo", 0.5925, 0.6213, 0.0702], ["S", 0.2597, 0.2882, 0.011], ["S", 0.2597, 0.2893, 0.1291], ["Mo", 0.7599, 0.9559, 0.0702], ["S", 0.4267, 0.6218, 0.0108], ["S", 0.426, 0.6218, 0.1289], ["Mo", 0.5938, 0.1221, 0.0701], ["S", 0.2599, 0.789, 0.0109], ["S", 0.2597, 0.7885, 0.1282], ["Mo", 0.7597, 0.4552, 0.0703], ["S", 0.4281, 0.123, 0.0113], ["S", 0.4276, 0.1227, 0.1288], ["Mo", 0.9262, 0.7877, 0.0701], ["S", 0.5931, 0.4551, 0.0112], ["S", 0.593, 0.4552, 0.1294], ["Mo", 0.9266, 0.2888, 0.0701], ["S", 0.5938, 0.9557, 0.0109], ["S", 0.5932, 0.9552, 0.1291], ["Nb", 0.0604, 0.0573, 0.4645], ["O", 0.0803, 0.4372, 0.5177], ["O", 0.8058, 0.4603, 0.4729], ["O", 0.6711, 0.5675, 0.3056], ["O", 0.5874, 0.2257, 0.4338], ["O", 0.6365, 0.7134, 0.6651], ["O", 0.592, 0.9884, 0.7558], ["O", 0.6621, 0.386, 0.6063], ["Nb", 0.6861, 0.3762, 0.5376], ["O", 0.2305, 0.0202, 0.6204], ["Nb", 0.264, 0.7296, 0.427], ["O", 0.4292, 0.758, 0.6996], ["O", 0.273, 0.5244, 0.7365], ["O", 0.6854, 0.7828, 0.3672], ["O", 0.5607, 0.8669, 0.6132], ["O", 0.1088, 0.7633, 0.58], ["O", 0.0243, 0.0159, 0.798], ["O", 0.2656, 0.0536, 0.9124], ["O", 0.9859, 0.8871, 0.5077], ["Nb", 0.0405, 0.8279, 0.7859], ["Nb", 0.347, 0.0749, 0.2669], ["O", 0.8181, 0.3643, 0.6742], ["Nb", 0.5077, 0.0507, 0.4818], ["O", 0.7893, 0.2679, 0.5424], ["O", 0.7559, 0.7066, 0.8946], ["Nb", 0.3185, 0.0125, 0.8493], ["O", 0.5961, 0.2806, 0.7431], ["O", 0.1601, 0.7757, 0.3791], ["O", 0.8092, 0.4433, 0.2487], ["O", 0.2898, 0.4185, 0.4658], ["O", 0.9328, 0.8688, 0.6247], ["Nb", 0.7811, 0.683, 0.3597], ["O", 0.251, 0.0058, 0.781], ["O", 0.0858, 0.511, 0.6856], ["O", 0.427, 0.7821, 0.3967], ["Nb", 0.5815, 0.9402, 0.6779], ["O", 0.2417, 0.1657, 0.4886], ["O", 0.5047, 0.9981, 0.3237], ["Nb", 0.9097, 0.6957, 0.4924], ["O", 0.8377, 0.7354, 0.7932], ["O", 0.5531, 0.7115, 0.7756], ["O", 0.549, 0.4165, 0.5031], ["O", 0.3345, 0.9312, 0.457], ["Nb", 0.0879, 0.8366, 0.6417], ["O", 0.5687, 0.0996, 0.6584], ["O", 0.0939, 0.9618, 0.4117], ["O", 0.6292, 0.0213, 0.4335], ["O", 0.0559, 0.31, 0.6241], ["O", 0.5479, 0.5047, 0.8343], ["Nb", 0.49, 0.6016, 0.7054], ["Nb", 0.678, 0.6993, 0.8305], ["Si", 0.9533, 0.5021, 0.6522], ["O", 0.5252, 0.1866, 0.5313], ["Nb", 0.3667, 0.3649, 0.5174], ["O", 0.5255, 0.9299, 0.5256], ["Nb", 0.1637, 0.3688, 0.6848], ["O", 0.845, 0.9661, 0.4479], ["O", 0.0186, 0.1969, 0.5077], ["O", 0.0715, 0.2445, 0.7393], ["O", 0.7326, 0.4203, 0.8221], ["O", 0.4176, 0.5431, 0.5506], ["O", 0.4512, 0.9541, 0.8556], ["O", 0.9605, 0.8035, 0.3344], ["O", 0.5606, 0.4951, 0.7343], ["O", 0.353, 0.4606, 0.6603], ["O", 0.2279, 0.8064, 0.6806], ["O", 0.1797, 0.1881, 0.672], ["O", 0.3033, 0.6795, 0.5887], ["O", 0.3069, 0.6898, 0.4968], ["O", 0.45, 0.2061, 0.8393], ["O", 0.8058, 0.5969, 0.5464], ["O", 0.8116, 0.6875, 0.4316], ["O", 0.8967, 0.2945, 0.4287], ["O", 0.986, 0.4861, 0.5931], ["O", 0.9484, 0.6434, 0.6618], ["O", 0.7641, 0.9837, 0.68], ["O", 0.0745, 0.6818, 0.4849], ["Nb", 0.9493, 0.2631, 0.562], ["Nb", 0.7653, 0.3458, 0.4136], ["O", 0.3779, 0.935, 0.2361], ["Nb", 0.5159, 0.8626, 0.8069], ["O", 0.5647, 0.741, 0.4774], ["O", 0.2479, 0.1045, 0.2244], ["O", 0.0868, 0.2073, 0.4148], ["Nb", 0.7766, 0.8883, 0.6145], ["O", 0.1189, 0.8445, 0.8496], ["O", 0.1571, 0.5295, 0.4123], ["O", 0.0713, 0.6851, 0.7619], ["Nb", 0.228, 0.6793, 0.7281], ["Nb", 0.484, 0.7371, 0.547], ["O", 0.071, 0.9227, 0.7153], ["O", 0.6782, 0.7719, 0.5615], ["O", 0.322, 0.27, 0.7685], ["Nb", 0.6924, 0.4014, 0.297], ["Si", 0.1157, 0.8889, 0.3625], ["O", 0.6402, 0.8454, 0.8537], ["Nb", 0.6623, 0.8704, 0.4287], ["Nb", 0.1506, 0.6299, 0.5479], ["Nb", 0.6157, 0.2817, 0.6717], ["O", 0.718, 0.2587, 0.3399], ["Nb", 0.5095, 0.3514, 0.7891], ["Nb", 0.0947, 0.3594, 0.4478], ["O", 0.5133, 0.2543, 0.2754], ["O", 0.2286, 0.0042, 0.3248], ["O", 0.7914, 0.498, 0.3673], ["Nb", 0.1426, 0.1128, 0.7473], ["Si", 0.2867, 0.1842, 0.6298], ["O", 0.3229, 0.7481, 0.7916], ["O", 0.4348, 0.2526, 0.6592], ["O", 0.2915, 0.2687, 0.5803], ["O", 0.8511, 0.0673, 0.5838], ["H", 0.6497, 0.1582, 0.3347], ["H", 0.3344, 0.8855, 0.205], ["H", 0.4736, 0.933, 0.3524], ["H", 0.5, 0.9415, 0.2949], ["H", 0.7711, 0.365, 0.8088], ["H", 0.7442, 0.4254, 0.8583], ["H", 0.7524, 0.7416, 0.9279], ["H", 0.1696, 0.0003, 0.9241]]}, "definitions": "The barrier for holes is the channel's valence edge less the insulator's, and that for electrons is the insulator's conduction edge less the channel's. By our own rule, the glass's valence edge passes over one filled level for every 20 anions, which in oxides usually puts it 0.2 to 0.7 eV under the highest, and with nitrogen can put it further. Its conduction edge passes over up to as many empty levels that are spread over fewer than ten atoms.", "run_times": ["r²SCAN and HSE06 on the channel in our DFT code, 2 runs (3 to 12 atoms): 8 to 30 s each on 16 vCPUs (AMD EPYC, Intel Xeon).", "melt, quench and vibrations of the glass with PET-MAD, 6 runs (100 atoms): 766 to 1,734 s each on 4 vCPUs (AMD EPYC, Intel Xeon).", "r²SCAN relaxation of the glass in our DFT code, 6 runs (100 atoms): 225 to 1,044 s each on 16 vCPUs (AMD EPYC, Intel Xeon).", "levels of the glass in our DFT code, once with HSE06 and twice with dielectric-dependent PBE0, 6 runs (100 atoms): 267 to 774 s each on 16 vCPUs (AMD EPYC, Intel Xeon).", "melt and quench of the film with PET-MAD, 16 runs (119 atoms): 1,344 to 2,400 s each on 4 vCPUs (AMD EPYC).", "relaxation of the sheet on the film with PET-MAD and D3, 16 runs (155 atoms): 226 to 376 s each on 4 vCPUs (AMD EPYC, Intel Xeon).", "r²SCAN+rVV10 relaxation of the stack in our DFT code, 16 runs (155 atoms): 56 to 129 s each on 16 vCPUs (AMD EPYC, Intel Xeon)."]}